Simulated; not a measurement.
{"formula": "Na5MoO4N", "space_group": "Cmcm", "property": "phonon spectrum", "method": {"name": "harmonic phonons by finite displacements in r²SCAN", "program": "Our DFT code for the forces and phonopy 4.13 for the interpolation, with our own scripts for the force constants and sums", "known_error": "In our tests of r²SCAN, 11 of 136 crystals with a measured structure had an imaginary mode, and in 7 crystals whose lowest mode was at 20i to 73i cm⁻¹, VASP's lay within 9 cm⁻¹ of it."}, "notes": ["The force constants are from frozen waves at 6 distinct wavevectors, on a superlattice that is at least 11 Å across.", "The LO–TO splitting is from Born charges and ε∞ found by perturbation theory in our DFT code with r²SCAN.", "The optical frequencies at Γ are without the shift of the longitudinal modes.", "The zone's boundary is listed only where a wave doubles the cell.", "The dispersion's lines are in the reciprocal axes of the conventional cell, and run from Γ up to the wave that doubles the primitive cell. A point with * is interpolated, which is least sure for the lowest branches, and can make a real mode imaginary. At ζ = 0 the longitudinal modes have their shift for that direction.", "A negative frequency is an imaginary one.", "Wavevectors q are in the reciprocal axes of the conventional cell.", "The remaining notes are on the crystal's structure and ground state.", "The gap in r²SCAN is typically 20 to 30% too narrow, by our tests."], "caution": "Some of these results are doubtful; see the notes after them.", "values": {"has_imaginary_modes": true, "most_imaginary_frequency_cm-1": -40, "most_imaginary_at": "Γ", "highest_frequency_cm-1": 987, "optical_frequencies_at_gamma_cm-1": [-40, 69, 72, 100, 105, 105, 106, 134, 140, 152, 159, 159, 169, 175, 178, 182, 188, 198, 207, 214, 221, 229, 231, 235, 235, 239, 246, 248, 266, 272, 272, 279, 279, 281, 292, 313, 323, 325, 333, 341, 368, 368, 373, 388, 392, 411, 417, 417, 423, 431, 433, 460, 464, 499, 515, 523, 544, 545, 655, 662, 663, 942, 944], "highest_longitudinal_frequency_at_gamma_cm-1": 987, "frequencies_at_zone_boundary_cm-1": {"q = (1, 0, 0)": [-36, 75, 85, 94, 114, 118, 126, 128, 132, 132, 134, 136, 144, 148, 149, 149, 151, 157, 165, 170, 183, 191, 196, 201, 224, 234, 235, 237, 239, 241, 241, 245, 258, 274, 275, 275, 291, 303, 322, 324, 332, 332, 339, 374, 376, 382, 385, 386, 421, 424, 431, 437, 451, 463, 473, 503, 515, 521, 522, 544, 568, 656, 667, 670, 946, 951], "q = (1/2, 1/2, 0)": [-20, 49, 72, 97, 106, 108, 112, 117, 119, 122, 133, 140, 142, 145, 149, 155, 160, 162, 177, 179, 182, 200, 203, 206, 207, 207, 225, 230, 244, 248, 249, 258, 263, 270, 271, 282, 304, 304, 305, 318, 321, 324, 338, 372, 373, 393, 395, 396, 412, 418, 427, 432, 435, 456, 460, 486, 498, 508, 547, 556, 581, 595, 661, 680, 961, 975], "q = (0, 0, 1/2)": [32, 32, 43, 43, 77, 77, 89, 89, 119, 119, 134, 134, 148, 148, 157, 157, 187, 187, 188, 188, 203, 203, 216, 216, 223, 223, 232, 232, 245, 245, 261, 261, 267, 267, 288, 288, 288, 288, 324, 324, 330, 330, 345, 345, 373, 373, 391, 391, 418, 418, 424, 424, 444, 444, 463, 463, 509, 509, 544, 544, 656, 656, 663, 663, 942, 942], "q = (1, 0, 1/2)": [47, 47, 94, 94, 104, 104, 125, 125, 133, 133, 142, 142, 142, 142, 151, 151, 161, 161, 166, 166, 191, 191, 203, 203, 207, 207, 238, 238, 244, 244, 244, 244, 265, 265, 283, 283, 290, 290, 327, 327, 330, 330, 356, 356, 382, 382, 384, 384, 424, 424, 437, 437, 467, 467, 483, 483, 497, 497, 528, 528, 627, 627, 669, 669, 948, 948], "q = (1/2, 1/2, 1/2)": [54, 54, 65, 65, 100, 100, 115, 115, 126, 126, 138, 138, 143, 143, 151, 151, 162, 162, 181, 181, 190, 190, 200, 200, 214, 214, 227, 227, 242, 242, 253, 253, 267, 267, 280, 280, 301, 301, 315, 315, 317, 317, 354, 354, 383, 383, 398, 398, 417, 417, 431, 431, 444, 444, 491, 491, 503, 503, 532, 532, 588, 588, 673, 673, 968, 968]}, "dispersion_cm-1": {"(ζ, 0, 0)": {"ζ = 0": [-40, 0, 0, 0, 69, 72, 100, 105, 105, 106, 140, 151, 152, 159, 159, 169, 175, 178, 182, 188, 198, 207, 214, 221, 229, 231, 235, 235, 239, 247, 248, 266, 272, 279, 279, 281, 292, 302, 317, 323, 325, 333, 341, 368, 368, 373, 388, 401, 411, 417, 417, 423, 433, 460, 464, 474, 499, 515, 523, 545, 655, 662, 663, 666, 942, 944], "ζ = 1/2*": [-38, 48, 64, 76, 103, 104, 104, 115, 117, 126, 140, 145, 149, 150, 157, 160, 162, 167, 173, 180, 181, 200, 201, 207, 209, 231, 239, 241, 244, 248, 250, 250, 266, 275, 275, 287, 292, 299, 319, 323, 331, 335, 337, 373, 374, 377, 390, 391, 419, 419, 420, 435, 447, 459, 472, 484, 508, 508, 522, 544, 619, 657, 667, 668, 944, 948], "ζ = 1": [-36, 75, 85, 94, 114, 118, 126, 128, 132, 132, 134, 136, 144, 148, 149, 149, 151, 157, 165, 170, 183, 191, 196, 201, 224, 234, 235, 237, 239, 241, 241, 245, 258, 274, 275, 275, 291, 303, 322, 324, 332, 332, 339, 374, 376, 382, 385, 386, 421, 424, 431, 437, 451, 463, 473, 503, 515, 521, 522, 544, 568, 656, 667, 670, 946, 951]}, "(0, ζ, 0)": {"ζ = 0": [-40, 0, 0, 0, 69, 91, 100, 105, 105, 106, 134, 140, 152, 159, 159, 169, 175, 178, 182, 188, 207, 214, 221, 223, 229, 231, 235, 235, 241, 246, 248, 266, 272, 272, 279, 281, 287, 292, 313, 325, 327, 333, 341, 368, 368, 373, 388, 392, 411, 417, 417, 431, 433, 446, 460, 464, 499, 517, 523, 544, 545, 655, 662, 693, 942, 987], "ζ = 1/2*": [-19, 68, 72, 94, 95, 97, 112, 115, 116, 128, 136, 141, 144, 148, 149, 149, 150, 155, 178, 178, 186, 194, 206, 207, 212, 217, 219, 236, 237, 248, 256, 260, 263, 270, 275, 294, 297, 297, 311, 313, 323, 328, 333, 372, 375, 388, 391, 397, 409, 419, 422, 435, 440, 444, 458, 499, 507, 519, 523, 540, 593, 597, 660, 682, 961, 976], "ζ = 1": [-36, 75, 85, 94, 114, 118, 126, 128, 132, 132, 134, 136, 144, 148, 149, 149, 151, 157, 165, 170, 183, 191, 196, 201, 224, 234, 235, 237, 239, 241, 241, 245, 258, 274, 275, 275, 291, 303, 322, 324, 332, 332, 339, 374, 376, 382, 385, 386, 421, 424, 431, 437, 451, 463, 473, 503, 515, 521, 522, 544, 568, 656, 667, 670, 946, 951]}, "(0, 0, ζ)": {"ζ = 0": [0, 0, 0, 19, 69, 72, 100, 105, 105, 131, 134, 140, 152, 159, 159, 169, 175, 178, 182, 188, 198, 207, 216, 221, 229, 231, 235, 235, 239, 246, 248, 266, 272, 272, 279, 281, 282, 292, 313, 323, 325, 340, 341, 368, 368, 376, 388, 392, 411, 417, 423, 431, 433, 459, 460, 464, 499, 515, 544, 545, 655, 657, 662, 663, 942, 944], "ζ = 1/4*": [22, 24, 24, 48, 61, 70, 96, 102, 109, 129, 131, 143, 152, 153, 158, 159, 175, 181, 189, 191, 199, 206, 216, 221, 222, 229, 231, 231, 245, 247, 253, 265, 269, 269, 283, 284, 285, 291, 321, 321, 327, 334, 340, 360, 370, 375, 389, 392, 414, 419, 422, 429, 436, 454, 461, 464, 503, 514, 544, 545, 655, 657, 662, 663, 942, 943], "ζ = 1/2": [32, 32, 43, 43, 77, 77, 89, 89, 119, 119, 134, 134, 148, 148, 157, 157, 187, 187, 188, 188, 203, 203, 216, 216, 223, 223, 232, 232, 245, 245, 261, 261, 267, 267, 288, 288, 288, 288, 324, 324, 330, 330, 345, 345, 373, 373, 391, 391, 418, 418, 424, 424, 444, 444, 463, 463, 509, 509, 544, 544, 656, 656, 663, 663, 942, 942]}}, "density_of_states": {"bin_width_cm-1": 50, "percent_of_modes": [2, 5, 14, 12, 13, 10, 8, 8, 8, 5, 5, 2, 2, 3, 0, 0, 0, 0, 1, 2], "percent_imaginary": 0.4}, "mean_frequency_cm-1": null, "zero_point_energy_meV_per_atom": null, "vibrational_entropy_J_per_K_mol_atoms": null, "isochoric_heat_capacity_J_per_K_mol_atoms": null}, "structure": {"cell": {"a": 9.766, "b": 5.772, "c": 10.647}, "sites": [["Na", "4a", 0, 0, 0], ["Na", "8e", 0.3095, 0, 0], ["Na", "8g", 0.1883, 0.142, 0.25], ["Mo", "4c", 0, 0.7082, 0.25], ["O", "16h", 0.1376, 0.1958, 0.6274], ["N", "4c", 0, 0.4069, 0.25]], "relaxed_in": "r²SCAN", "starting_structure": "a calculated one from the Materials Project"}, "ground_state": {"method": "r²SCAN", "program": "our DFT code", "energy_above_hull_meV_per_atom": 0, "magnetic_order": "none"}, "notes_on_the_results": {"notes": ["There are imaginary modes at 3 of the 6 wavevectors that were calculated. The lowest calculated mode is 40i cm⁻¹ at Γ. It has 67% of its kinetic energy on Na, 17% on N and 10% on O. Na moves furthest. So the crystal would distort at 0 K, unless zero-point motion prevents it. Heat can make such a structure stable, which harmonic phonons can't show.", "The sums over the modes don't count as values, since they need every mode to be real. With every imaginary mode, which is 0.4% of all, taken as a real one of the same size, the sums over the zone give a mean frequency of 310 cm⁻¹, a zero-point energy of 57.7 meV per atom, and at 298 K an entropy of 22.8 and a heat capacity of 20.3 J/(K·mol of atoms). The lowest gap in the spectrum runs from 401 to 408 cm⁻¹."]}, "run_times": {"this_property": ["Our DFT code, r²SCAN single point (22 atoms, 64 k-points): 18 s on 4 vCPUs (AMD EPYC).", "Our DFT code, r²SCAN single point, 88 runs: from 8 s (22 atoms, 64 k-points) to 34 s (44 atoms, 32 k-points) on 16 vCPUs (AMD EPYC), summing to 28 min.", "Our DFT code, r²SCAN DFPT permittivity and Born charges with their ground state (22 atoms, 32 k-points, further k-points of its own for the field's response): 18 s on 16 vCPUs (AMD EPYC).", "phonopy, phonon spectrum and thermal properties from given force constants (22 atoms): 6 s on 4 vCPUs (AMD EPYC).", "phonopy, phonon density of states from given force constants (22 atoms): 4 s on 4 vCPUs (AMD EPYC).", "phonopy, phonon dispersion from given force constants (22 atoms): 3 s on 4 vCPUs (AMD EPYC).", "Together these used 7.6 vCPU-hours."]}}